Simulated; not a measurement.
{"formula": "Ag7Au2In2Sn", "space_group": "Imm2", "property": "relaxed structure and formation energy", "method": {"name": "r²SCAN", "program": "dft", "known_error": "On alloys and other crystals with few anions or none in our tests, it missed measured formation enthalpies by 0.05 eV per atom and volumes by 1.5% on average. Its competing phases and elements may have used any of our builds. Put on one zero, their energies agreed within 0.13 meV per atom in nine of ten, but about one magnetic run in fifty ended in another state."}, "notes": ["A learned potential took the relaxation's first steps, and DFT finished it. No distortion of lower symmetry was looked for, except any that an order of spins or orbitals brings, so the crystal may be unstable against one.", "The values with spin–orbit coupling rest on a further run, with no atom moved. All the others leave it out.", "The hull is built from a list of measured and predicted phases of these elements, in the same method. Most of those were relaxed by a learned potential and then loosely by DFT, which in a few left the potential's cell as it was.", "In our tests the cohesive energies of 22 transition metals missed by 0.4 eV per atom on average, and a compound carries its elements' errors in proportion.", "The states at the Fermi level are averaged over about 0.1 eV.", "A label such as Ag1 counts that element's sites, in the structure's order.", "The formation energy is relative to fcc Ag, fcc Au, tetragonal In and grey Sn.", "Our list of phases has no other structure of this formula, so none was compared.", "r²SCAN puts grey tin, the reference for Sn, about 0.1 eV per atom too far below white tin, the metal (against the real difference in Mehl et al., arXiv:2010.07168). So a metal's formation energy can be about 0.1 eV too high for each Sn atom, as our fit to measured intermetallics also finds, with a wide scatter. That changes its energy above the hull only where elemental Sn is a competing phase."], "structure": {"cell": {"a": 4.822, "b": 18.071, "c": 5.184}, "sites": [["Ag", "2a", 0, 0, 0], ["Ag", "4d", 0, 0.0807, 0.4977], ["Ag", "4d", 0, 0.3389, 0.1397], ["Ag", "4d", 0, 0.4173, 0.6609], ["Au", "4d", 0, 0.2465, 0.5806], ["In", "4d", 0, 0.1703, 0.0485], ["Sn", "2b", 0, 0.5, 0.1655]], "relaxed_in": "r²SCAN", "before_relaxation": {"source": "a calculated one from the Alexandria database", "space_group": "Imm2", "cell": {"a": 4.854, "b": 18.272, "c": 5.251}, "sites": [["Ag", "2a", 0, 0, 0], ["Ag", "4d", 0, 0.0811, 0.4978], ["Ag", "4d", 0, 0.3381, 0.1368], ["Ag", "4d", 0, 0.4177, 0.6616], ["Au", "4d", 0, 0.2475, 0.5809], ["In", "4d", 0, 0.1691, 0.0441], ["Sn", "2b", 0, 0.5, 0.1666]]}}, "values": {"formation_energy_eV_per_atom": -0.058, "energy_above_hull_meV_per_atom": 43, "cohesive_energy_eV_per_atom": 2.97, "band_gap_eV": 0.0, "states_at_fermi_level_per_eV_per_atom": 0.25, "unenhanced_sommerfeld_coefficient_mJ_per_K2_per_mol_of_atoms": 0.58, "density_g_per_cm3": 11.01, "volume_Å3_per_atom": 18.82, "magnetic_order": "none", "formation_energy_with_spin_orbit_eV_per_atom": -0.056, "band_gap_with_spin_orbit_eV": 0.0, "states_at_fermi_level_with_spin_orbit_per_eV_per_atom": 0.25, "dimensions_of_bonding": 3, "is_polar": true, "nearest_neighbours_Å": {"Au–In": 2.79, "Ag–Au": 2.83, "Ag–In": 2.84, "Ag–Ag": 2.86, "Ag–Sn": 2.92}, "neighbours": {"Ag1": "8 Ag (6 at 2.96 and 2 at 2.98 Å), 2 Sn at 2.97 Å and 2 In at 3.09 Å [anticuboctahedron]", "Ag2": "2 In at 2.84 and 3.28 Å, 7 Ag at 2.91 to 2.98 Å, 2 Sn at 2.95 Å and 1 Au at 3.03 Å [anticuboctahedron]", "Ag3": "4 Au (1 at 2.83, 2 at 2.88 and 1 at 3.34 Å), 4 Ag (1 at 2.86, 2 at 2.91 and 1 at 3.05 Å), 1 Sn at 2.92 Å and 3 In (1 at 3.08 and 2 at 3.21 Å) [distorted anticuboctahedron]", "Ag4": "7 Ag at 2.86 to 3.05 Å, 2 In at 2.94 Å, 2 Sn at 2.97 and 3.01 Å and 1 Au at 3.11 Å [anticuboctahedron]", "Au": "4 In (1 at 2.79, 2 at 2.85 and 1 at 3.08 Å) and 6 Ag at 2.83 to 3.34 Å", "In": "4 Au (1 at 2.79, 2 at 2.85 and 1 at 3.08 Å) and 8 Ag at 2.84 to 3.28 Å [distorted anticuboctahedron]", "Sn": "12 Ag at 2.92 to 3.01 Å [anticuboctahedron]"}, "shortest_distances_of_other_pairs_Å": {"Au–Au": 3.54}, "lowest_mixture_of_other_formulas": [{"formula": "Ag", "share_of_atoms": 0.361}, {"formula": "Ag8Au", "space_group": "I4/mmm", "share_of_atoms": 0.25, "formation_energy_eV_per_atom": -0.03, "structure_is_from": "Alexandria"}, {"formula": "AuIn2", "space_group": "Fm-3m", "share_of_atoms": 0.25, "formation_energy_eV_per_atom": -0.312, "structure_is_from": "the Materials Project"}, {"formula": "Au2Sn3", "space_group": "Pnma", "share_of_atoms": 0.139, "formation_energy_eV_per_atom": -0.115, "structure_is_from": "our own calculations"}], "energy_above_that_mixture_meV_per_atom": 43}, "notes_on_the_results": {"notes": ["No lower state came from starting with parallel spins."]}, "run_times": {"relaxation_and_ground_state": ["The learned potential PET-MAD, first guess at the structure, which DFT may not use (12 atoms): 13 s on 4 vCPUs (AMD EPYC).", "r²SCAN single point, 5 runs (12 atoms): from 23 s (48 k-points, spin-polarised) to 70 s (392 k-points) on 4 vCPUs, summing to 3.1 min.", "r²SCAN relaxation (12 atoms, 240 k-points, 5 steps): 29 s on 16 vCPUs (Intel Xeon).", "r²SCAN single point with band energies (12 atoms, 240 k-points, bands at 220 k-points): 50 s on 16 vCPUs (Intel Xeon).", "r²SCAN single point with density of states (12 atoms, 128 k-points, 1,024-point k-mesh for the density of states): 18 s on 16 vCPUs (AMD EPYC).", "r²SCAN+SOC single point with density of states (12 atoms, 128 k-points, 1,024-point k-mesh for the density of states): 3.8 min on 16 vCPUs (AMD EPYC).", "Together these used 1.7 vCPU-hours."]}}